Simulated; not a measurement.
{"formula": "BaPt2S3", "space_group": "P4_12_12", "property": "effective masses", "method": {"name": "r²SCAN without spin–orbit coupling or phonons, as the bare bands' conductivity masses, averaged over each edge's carriers at 300 K", "program": "The DFT code and BoltzTraP2 26.3.1", "known_error": "In our tests against HSE06 with spin–orbit coupling, r²SCAN's mean masses were 8% off for the electrons of 12 semiconductors and 13% off for the holes of nine, which were mostly too light."}, "notes": ["A carrier's mass is the harmonic mean over directions.", "The distance to the next band is the least at one k-point, among the states within 0.1 eV of the edge.", "Coordinates of k are in the reciprocal axes of the conventional cell.", "The remaining notes are on the crystal's structure and ground state.", "The gap in r²SCAN is typically 20 to 30% too narrow, by our tests."], "values": {"electron_mass_mₑ": 0.99, "electron_masses_by_direction_mₑ": {"in the ab plane": 1.2, "along c": 0.72}, "electron_density_of_states_mass_mₑ": 4.4, "effective_density_of_conduction_states_at_300_K_per_cm3": 2.3e+20, "conduction_bottom_at": "near k = (0.37, 0.34, 0)", "distance_to_the_next_conduction_band_eV": 0.0, "hole_mass_mₑ": 1.3, "hole_masses_by_direction_mₑ": {"in the ab plane": 1.2, "along c": 1.7}, "hole_density_of_states_mass_mₑ": 1.2, "effective_density_of_valence_states_at_300_K_per_cm3": 3.3e+19, "valence_top_at": "Γ", "distance_to_the_next_valence_band_eV": 0.04}, "structure": {"cell": {"a": 6.815, "c": 12.387}, "sites": [["Ba", "4a", 0.1768, 0.1768, 0], ["Pt", "8b", 0.0062, 0.25, 0.3749], ["S", "4a", 0.7444, 0.7444, 0], ["S", "8b", 0.165, 0.256, 0.7461]], "relaxed_in": "r²SCAN", "starting_structure": "a measured one from the Crystallography Open Database"}, "ground_state": {"method": "r²SCAN", "program": "dft", "energy_above_hull_meV_per_atom": 0, "magnetic_order": "none"}, "run_times": {"this_property": ["r²SCAN single point with band energies, 6 runs (24 atoms, 16 k-points): from 16 s (bands at 18 k-points) to 2.3 min (bands at 320 k-points) on 16 vCPUs (AMD EPYC), summing to 8.2 min.", "r²SCAN single point with band energies (24 atoms, 16 k-points, bands at 1 k-point): 20 s on 4 vCPUs (AMD EPYC).", "BoltzTraP2, band interpolation and Boltzmann transport (24 atoms, 8 bands, 596 irreducible k-points): 10 s on 4 vCPUs (AMD EPYC).", "Together these used 2.2 vCPU-hours."]}}